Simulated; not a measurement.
{"material": "rutile TiO₂ with 6 Hf for Ti in 8 formula units, with its cations in a quasi-random order, stress-free", "wanted": "its energy against competing phases", "series": ["rutile TiO₂ with 6 M for Ti in 8 formula units, with its cations in a quasi-random order, stress-free: M changes", "rutile TiO₂ with n times 1 Hf for Ti, with its cations in a quasi-random order, stress-free: the share changes"], "method": "Plane-wave PAW DFT in VASP 6.6.1 (a patched build, r10), at 0 K and without spin, in a neutral periodic cell, Ti₂Hf₆O₁₆. It has a cutoff of 600 eV, mostly the GW potentials, a correction for Pulay stress, and 16 k-points, moved a quarter of a step off Γ. Its cations' order is the one in that cell whose pair correlations are nearest to a random alloy's. The learned potential PET-MAD searched for distortions from 34 shaken starts, and PBEsol relaxed its lowest minimum. As the cell repeats, its remaining Ti atoms form endless rows of sites under 4.7 Å apart. Each functional relaxed the atoms and the lattice itself, and went on downhill wherever a vibration at Γ was unstable, alone or with a strain, whose stiffness was taken from the learned potential. So only distortions with this cell's period were tried. Each other phase has its own search and relaxations, in a cell and on a k-mesh of its own. The α-PbO₂-type, brookite and baddeleyite-type cells had no test of their vibrations in DFT. HSE06's energies are for the r²SCAN+rVV10 structures, as PBEsol's on a fine k-mesh plus the hybrid's change from it on a coarse one.", "definitions": "A formula unit is that of the undoped host, TiO₂, with its share of any added or missing atoms. Energies have no zero-point or thermal part, and no surfaces. A cell's framework is the bonds of the cations on Ti's sites, up to 1.3 times each one's mean length. The cell counts as its phase while it keeps most of the ideal framework's bonds, gains few others, and keeps roughly its shape, so it may be tilted, distorted, or rebuilt around a dopant. Coordinations are Hoppe's effective ones.", "known_errors": ["Against measurements, where the first method is judged by marks that were set beforehand.", "The enthalpy from undoped rutile to anatase, brookite and α-PbO₂-type TiO₂, in r²SCAN+rVV10, PBEsol, the LDA and HSE06: 3 changes are off by 169%, 287%, 240% and 305% of their mean size (mark 50%); the sign is right in 0, 0, 0 and 0 of 3 (mark 100%). That misses.", "Every method here puts undoped anatase, brookite and α-PbO₂-type TiO₂ below rutile, though all three are measured to lie above it.", "In four cases, finer k-meshes moved these energies by up to 1.5 meV per formula unit (6% of that difference), and HSE06's by up to 4 meV (1% of that one).", "A doped cell is one arrangement, and not an average over them. So the arrangement, and the cell's shape, can decide the sign of a change, and of a trend with the share.", "The learned potential slightly favours polar forms. Of the first 135 cells that were searched again from another seed, two ended lower, by 1 and 4 meV per formula unit. "], "the anatase phase's energy over the rutile one's, in meV per formula unit": {"r²SCAN+rVV10": 18.8, "PBEsol": -53.8, "LDA": -27.3, "HSE06": -79.9, "methods_agree_on_the_sign": "no"}, "the α-PbO₂-type phase's energy over the rutile one's, in meV per formula unit": {"r²SCAN+rVV10": -64.8, "PBEsol": -58.6, "LDA": -73.9, "HSE06": -44.4, "methods_agree_on_the_sign": "yes"}, "the brookite phase's energy over the rutile one's, in meV per formula unit": {"r²SCAN+rVV10": 8.5, "PBEsol": -22.5, "LDA": -15.3, "HSE06": -23.8, "methods_agree_on_the_sign": "no"}, "the baddeleyite-type phase's energy over the rutile one's, in meV per formula unit": {"r²SCAN+rVV10": -105.9, "PBEsol": -121.5, "LDA": -185.3, "HSE06": -30.7, "methods_agree_on_the_sign": "yes"}, "changes": {"from": "rutile TiO₂, stress-free", "the anatase phase's energy over the rutile one's, in meV per formula unit": {"r²SCAN+rVV10": 23.1, "PBEsol": 9.0, "LDA": 7.3, "HSE06": 11.4, "methods_agree_on_the_sign": "yes"}, "the α-PbO₂-type phase's energy over the rutile one's, in meV per formula unit": {"r²SCAN+rVV10": -38.2, "PBEsol": -36.2, "LDA": -45.4, "HSE06": -38.2, "methods_agree_on_the_sign": "yes"}, "the brookite phase's energy over the rutile one's, in meV per formula unit": {"r²SCAN+rVV10": 24.2, "PBEsol": 18.8, "LDA": 16.1, "HSE06": 17.0, "methods_agree_on_the_sign": "yes"}, "the baddeleyite-type phase's energy over the rutile one's, in meV per formula unit": {"r²SCAN+rVV10": -160.8, "PBEsol": -135.4, "LDA": -142.6, "HSE06": -157.0, "methods_agree_on_the_sign": "yes"}}, "each_phase_in_r²SCAN+rVV10": {"rutile": {"space_group": "Cm", "a_b_c_A": [4.773, 4.773, 3.15], "volume_per_formula_unit_A3": 35.88, "mean_bond_A_and_coordination": {"Ti": [1.966, 5.6], "Hf": [2.077, 6.0]}, "framework's_bonds": {"ideal": 48, "lost": 0, "new": 0}, "largest_shift_from_an_ideal_site_A": 0.15, "HSE06_gap_eV": 4.33}, "anatase": {"space_group": "C2/m", "a_b_c_A": [3.932, 3.934, 10.282], "volume_per_formula_unit_A3": 39.76, "mean_bond_A_and_coordination": {"Ti": [1.973, 5.9], "Hf": [2.067, 5.9]}, "framework's_bonds": {"ideal": 48, "lost": 0, "new": 0}, "largest_shift_from_an_ideal_site_A": 0.17, "HSE06_gap_eV": 4.53}, "α-PbO₂-type": {"space_group": "Pc", "a_b_c_A": [4.829, 5.659, 5.108], "volume_per_formula_unit_A3": 34.89, "mean_bond_A_and_coordination": {"Hf": [2.075, 5.8], "Ti": [1.941, 5.2]}, "framework's_bonds": {"ideal": 48, "lost": 0, "new": 0}, "largest_shift_from_an_ideal_site_A": 0.19, "HSE06_gap_eV": 5.13}, "brookite": {"space_group": "Pc", "a_b_c_A": [9.681, 5.66, 5.41], "volume_per_formula_unit_A3": 37.05, "mean_bond_A_and_coordination": {"Hf": [2.072, 5.9], "Ti": [1.965, 5.8]}, "framework's_bonds": {"ideal": 48, "lost": 0, "new": 0}, "largest_shift_from_an_ideal_site_A": 0.13, "HSE06_gap_eV": 4.75}, "baddeleyite-type": {"space_group": "P1", "a_b_c_A": [5.019, 5.114, 5.193], "volume_per_formula_unit_A3": 32.88, "mean_bond_A_and_coordination": {"Ti": [2.02, 6.2], "Hf": [2.116, 6.8]}, "framework's_bonds": {"ideal": 56, "lost": 0, "new": 0}, "largest_shift_from_an_ideal_site_A": 0.16, "HSE06_gap_eV": 4.46}}, "run_times": ["a search with the learned potential PET-MAD, 5 runs (24 atoms): 51 to 99 s each on 16 vCPUs (AMD EPYC, Intel Xeon).", "PBEsol relaxation in VASP, 10 runs (24 atoms): 83 to 394 s each on 16 vCPUs (AMD EPYC, Intel Xeon).", "PBEsol forces on displaced atoms in VASP, 10 runs (24 atoms): 759 to 1,757 s each on 16 vCPUs (AMD EPYC, Intel Xeon).", "r²SCAN+rVV10 relaxation in VASP, 5 runs (24 atoms): 330 to 942 s each on 16 vCPUs (AMD EPYC, Intel Xeon).", "PBEsol permittivity and Born charges by perturbation theory in VASP, 3 runs (24 atoms): 523 to 1,174 s each on 16 vCPUs (AMD EPYC).", "r²SCAN+rVV10 forces on displaced atoms in VASP, 7 runs (24 atoms): 835 to 1,189 s each on 16 vCPUs (AMD EPYC, Intel Xeon).", "r²SCAN+rVV10 relaxation under constant forces in VASP, 2 runs (24 atoms): 1,145 to 1,495 s each on 16 vCPUs (AMD EPYC).", "r²SCAN+rVV10 levels on a fine mesh in VASP (24 atoms): 606 s on 16 vCPUs (AMD EPYC).", "PBEsol relaxation under constant forces in VASP, 2 runs (24 atoms): 304 to 340 s each on 16 vCPUs (AMD EPYC).", "PBEsol levels on a fine mesh in VASP, 6 runs (24 atoms): 230 to 1,153 s each on 16 vCPUs (AMD EPYC, Intel Xeon).", "LDA relaxation in VASP, 5 runs (24 atoms): 115 to 577 s each on 16 vCPUs (AMD EPYC, Intel Xeon).", "LDA forces on displaced atoms in VASP, 6 runs (24 atoms): 132 to 583 s each on 16 vCPUs (AMD EPYC, Intel Xeon).", "LDA permittivity and Born charges by perturbation theory in VASP (24 atoms): 2,487 s on 16 vCPUs (AMD EPYC).", "LDA relaxation under constant forces in VASP, 2 runs (24 atoms): 317 to 338 s each on 16 vCPUs (AMD EPYC).", "LDA levels on a fine mesh in VASP (24 atoms): 274 s on 16 vCPUs (AMD EPYC).", "HSE06 single point in VASP, 5 runs (24 atoms): 632 to 1,684 s each on 32 vCPUs (AMD EPYC, Intel Xeon).", "dielectric-dependent hybrid single point in VASP (24 atoms): 903 s on 32 vCPUs (AMD EPYC)."]}